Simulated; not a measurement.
{"formula": "Ba2NpF8", "space_group": "C2/m", "property": "relaxed structure and formation energy", "method": {"name": "r²SCAN", "program": "dft", "known_error": "On compounds of Pa to Cm in our tests, with or without rVV10, it missed over 50 measured formation enthalpies by 0.07 to 0.08 eV per atom and 147 volumes by 2.2% on average."}, "notes": ["A learned potential took the relaxation's first steps, and DFT finished it. No distortion of lower symmetry was looked for, except any that an order of spins or orbitals brings, so the crystal may be unstable against one.", "The values with spin–orbit coupling rest on a further run, with no atom moved and the spins started along c. All the others leave it out. With Pa to Cm we haven't tested the coupling's effect on the formation energy against measurement, and it can differ much between functionals and between programs.", "The hull is built from a list of measured and predicted phases of these elements, in the same method. Most of those were relaxed by a learned potential and then loosely by DFT, which in a few left the potential's cell as it was.", "In our tests the cohesive energies of Th to Cm missed by up to 1 eV per atom.", "A label such as F1 counts that element's sites, in the structure's order.", "The formation energy is relative to bcc Ba, α-Np and F₂ molecules.", "Our list of phases has no other structure of this formula, so none was compared.", "A partly filled 5f shell has several states in r²SCAN, and a calculation can end in one that is up to 0.1 eV per atom above the lowest, with another gap and another ranking of the magnetic orders.", "The moments on neptunium are the spins alone, without the orbital moment, which opposes the spin and is usually as large or larger. The real moments on neptunium, and their order, may be quite different, or they may vanish.", "Neptunium has no stable isotope, so this crystal is radioactive.", "r²SCAN can choose the wrong magnetic order, or give one to a crystal that really has none."], "caution": "Some of these results are doubtful; see the notes after them.", "structure": {"cell": {"a": 15.279, "b": 4.219, "c": 5.658, "beta": 110.03}, "sites": [["Ba", "4i", 0.3239, 0, 0.3179], ["Np", "2a", 0, 0, 0], ["F", "4i", 0.0946, 0, 0.3864], ["F", "4i", 0.132, 0, 0.9271], ["F", "4i", 0.2834, 0, 0.7391], ["F", "4i", 0.487, 0, 0.2008]], "relaxed_in": "r²SCAN", "before_relaxation": {"source": "a calculated one from the Alexandria database", "space_group": "C2/m", "cell": {"a": 16.165, "b": 4.233, "c": 5.619, "beta": 108.14}, "sites": [["Ba", "4i", 0.3285, 0, 0.3235], ["Np", "2a", 0, 0, 0], ["F", "4i", 0.0894, 0, 0.3821], ["F", "4i", 0.125, 0, 0.9237], ["F", "4i", 0.274, 0, 0.7364], ["F", "4i", 0.4856, 0, 0.1999]]}}, "values": {"formation_energy_eV_per_atom": -4.137, "energy_above_hull_meV_per_atom": 1, "cohesive_energy_eV_per_atom": 5.54, "band_gap_eV": 1.56, "gap_is_direct": true, "least_direct_gap_eV": 1.56, "density_g_per_cm3": 6.43, "volume_Å3_per_atom": 15.58, "magnetic_order": "ferromagnetic", "kind_of_order_is_decided_in_this_method": false, "net_moment_μB_per_formula_unit": 3.0, "formation_energy_with_spin_orbit_eV_per_atom": -4.135, "band_gap_with_spin_orbit_eV": 1.47, "dimensions_of_bonding": 3, "is_polar": false, "nearest_neighbours_Å": {"Np–F": 2.17, "Ba–F": 2.62}, "neighbours": {"Ba": "11 F at 2.62 to 3.22 Å [1 more F at 3.65 Å]", "Np": "8 F (2 at 2.17, 2 at 2.19 and 4 at 2.44 Å) [distorted NpF₈ cube]", "F1": "1 Np at 2.17 Å and 2 Ba at 2.72 Å", "F2": "1 Np at 2.19 Å and 3 Ba (2 at 2.73 and 1 at 3.01 Å)", "F3": "4 Ba (2 at 2.62, 1 at 2.66 and 1 at 3.12 Å)", "F4": "2 Np at 2.44 Å (120° apart) and 2 Ba at 2.79 and 3.22 Å"}, "lowest_mixture_of_other_formulas": [{"formula": "Ba3NpF10", "space_group": "Cmcm", "share_of_atoms": 0.849, "formation_energy_eV_per_atom": -4.162, "structure_is_by_analogy": true}, {"formula": "NpF4", "space_group": "C2/c", "share_of_atoms": 0.151, "formation_energy_eV_per_atom": -4.0, "structure_is_from": "OQMD"}], "energy_above_that_mixture_meV_per_atom": 1}, "notes_on_the_results": {"notes": ["The lowest orders that were compared lie within 1 meV per magnetic atom of each other, so in this method the crystal would order only below about 10 K, if at all, unless other pairs of spins couple more strongly.", "Through its 11 F, Ba shares faces with 4 Ba, edges with 3 Ba and 4 Np, and corners with 2 Ba and 1 Np. Through its 8 F, Np shares edges with 8 Ba and 2 Np, and corners with 2 Ba.", "The magnetic order is undecided, since the lowest states are too close to rank with confidence.", "The band gap is direct, at the zone-boundary point k = (0.5, 0.5, −0.5). Both edges of the gap belong to the majority spin. The conduction bands are as low at the zone-boundary point k = (0.5, 0.5, 0), to within 0.01 eV. r²SCAN puts the filled 5f levels of neptunium too high and the empty ones too low, so the real gap may be much wider than r²SCAN's, as it was by 1.5 to 2 eV in our tests of three dioxides. Here k is in the reciprocal axes of the conventional cell."]}, "run_times": {"relaxation_and_ground_state": ["The learned potential PET-OMat, first guess at the structure, which DFT may not use (11 atoms): 10 s on 4 vCPUs (AMD EPYC).", "r²SCAN single point, 7 runs: from 18 s (11 atoms, 48 k-points, light settings) to 38 s (22 atoms, 24 k-points, spin-polarised, light settings) on 4 vCPUs (Intel Xeon), summing to 3.6 min.", "r²SCAN single point, 7 runs (spin-polarised): from 6 s (22 atoms, 36 k-points, light settings) to 67 s (22 atoms, 120 k-points) on 16 vCPUs, summing to 2.6 min.", "r²SCAN relaxation, 2 runs (11 atoms, spin-polarised): 12 s (48 k-points, 2 steps) and 38 s (64 k-points, 11 steps) on 16 vCPUs (AMD EPYC).", "r²SCAN single point with band energies, 2 runs (11 atoms, 240 k-points, spin-polarised): 11 s (bands at 51 k-points) and 32 s (bands at 111 k-points) on 16 vCPUs.", "r²SCAN single point with band energies (11 atoms, 36 k-points, bands at 14 k-points, spin-polarised): 36 s on 4 vCPUs (Intel Xeon).", "r²SCAN+SOC single point with band energies (11 atoms, 36 k-points, bands at 14 k-points): 18 s on 16 vCPUs (AMD EPYC).", "Together these used 89 vCPU-minutes."]}}